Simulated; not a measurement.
{"formula": "PbO", "space_group": "Pbcm", "property": "point defect", "of": {"defect": "La on Pb's site"}, "method": {"name": "HSE06 supercell at one k-point, with the atoms held where r²SCAN+rVV10 left them after a search in PBEsol, and corrected for its size", "program": "VASP 6.6.1, with our DFT code for the band gap and the permittivities, and pydefect 0.10.1 for the correction", "known_error": "Twenty donors' levels were 0.13 eV from measured ones on average, but the eight deeper than 0.1 eV were 0.3 off and the worst 1.2."}, "notes": ["Where La has a partly filled d or f shell, its levels are less sure, since its structures and spins are r²SCAN's, and a hybrid too can misplace such a shell.", "Only the nearest neighbours are listed, so longer bonds may be left out.", "A shallow level's depth isn't the hybrid's own, since the model takes its mass and permittivity from the study in r²SCAN. In such a compound of Pb, HSE06's gap may be too wide as well as too narrow, and the levels' depths err with it.", "The remaining notes are on the crystal's structure and ground state.", "The gap in r²SCAN+rVV10 is typically 20 to 30% too narrow, by our tests.", "With spin–orbit coupling a gap in r²SCAN+rVV10 is usually too narrow, so it needn't be nearer the real one than the gap without."], "values": {"host_band_gap_eV": 2.96, "stable_charges": [1, 0], "transition_levels": [{"charges": "+1/0", "above_valence_band_eV": 2.96, "below_conduction_band_eV": 0.0, "kind": "shallow donor"}]}, "structure": {"cell": {"a": 5.93, "b": 5.509, "c": 4.706}, "sites": [["Pb", "4d", 0.2298, 0.0109, 0.25], ["O", "4d", 0.1329, 0.407, 0.25]], "relaxed_in": "r²SCAN+rVV10", "starting_structure": "a measured one from the Crystallography Open Database"}, "ground_state": {"method": "r²SCAN+rVV10", "program": "our DFT code", "energy_above_hull_meV_per_atom": 0, "magnetic_order": "none"}, "notes_on_the_results": {"notes": ["Charges from +1 to −1 were calculated, in a supercell of 64 atoms whose images lie 11.1 Å apart. There, at one mean-value k-point, away from Γ, VASP relaxed nine defect structures with PBEsol, and then, with r²SCAN+rVV10, the best at each charge that the defect held. A relaxation stops, often at its first step in the second functional, once it is predicted to gain under 4 meV more in the first or 8 meV in the second, and that gain is counted. One that runs out of steps may have up to 50 meV left. The size correction (after Kumagai and Oba) uses a static permittivity of 9 to over 200 by axis.", "VASP then ran HSE06 on three of the defect's structures and on the perfect cell, with the atoms held. Those are the states that were stable in r²SCAN or might become so, and the hybrid hasn't tested any other charge. The valence-band top is the perfect cell's highest level, moved by r²SCAN's step from its k-point to the true top, and the gap of 3.0 eV is HSE06's by our DFT code. These values leave out spin–orbit coupling, which narrows the ground state's gap by 0.12 eV.", "As the Fermi level rises through the gap, the defect's charge goes from +1 to 0. (+1/0) is shallow: no deeper state of its electron was found, and a hydrogen-like model with a calculated band mass of 0.35 free-electron masses binds it by under 0.01 eV. No negative state was found to be stable in the gap (though the crossing (+1/−1) lies only 0.23 eV inside the conduction band).", "Counting from the valence-band top, the study from r²SCAN+rVV10's energies, in the same gap, has (+1/0) shallow, under 0.01 eV from the conduction-band bottom by a hydrogen-like model.", "At a charge of +1, it has 4 O at 2.23 to 2.41 Å, where Pb had 4 O at 2.23 to 2.46 Å."]}, "run_times": {"this_property": ["Our DFT code, r²SCAN single point, 2 runs (8 atoms): 4 s (240 k-points) and 5 s (72 k-points) on 4 vCPUs (AMD EPYC 9R45).", "Our DFT code, r²SCAN single point with band energies, 5 runs (8 atoms): from 4 s (72 k-points, bands at 15 k-points) to 12 s (72 k-points, bands at 49 k-points) on 4 vCPUs, summing to 36 s.", "Our DFT code, HSE06 single point with band energies (8 atoms, 64 k-points, bands at 5 k-points): 53 s on 16 vCPUs (AMD EPYC).", "Our DFT code, r²SCAN DFPT Γ-point phonons, permittivity and Born charges with their ground state (8 atoms, 96 k-points, further k-points of its own for the field's response): 20 s on 16 vCPUs (AMD EPYC).", "Our DFT code, r²SCAN DFPT Γ-point phonons with their ground state (8 atoms, 384 k-points): 33 s on 16 vCPUs (AMD EPYC).", "pydefect, finite-size charge corrections, 10 runs: 2 to 4 s each on 4 vCPUs (AMD EPYC), summing to 31 s.", "Its runs, timed or not, include those on the perfect crystal, and the semilocal search for the defect's structures."]}}